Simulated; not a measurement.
{"property": "capture of carriers at a defect's level", "host": "bixbyite In₂O₃", "formula": "In2O3", "space_group": "Ia-3", "defect": "a vacancy of O next to an interstitial H", "symbol": "v_O–H_i", "level": "(+2/+1)", "method": "Every value is calculated by DFT, and not measured, in our plane-wave PAW DFT code. Each is under its method's name: the screened hybrid HSE06; DD-r²SCAN, which is r²SCAN with a share of 1/ε∞ = 0.232 of unscreened exact exchange; the middle-range hybrid HISS; or plain r²SCAN, whose gap is too narrow. The cell has 160 sites, on r²SCAN's lattice, with one mean-value k-point and smooth cutoffs centred on 510 eV (HSE06 and HISS) and 540 eV (DD-r²SCAN and r²SCAN). Each charge's start came from a search of many sites, shapes and spins in r²SCAN and HSE06, on an earlier build. HSE06 relaxed those starts. To find two states that a downhill path joins, one charge's structure is then given the other charge and relaxed. Each method relaxed both states at those spins, and followed each along the line through the minima, with closed shells kept unpolarised. Lower electronic states were searched for at both minima's structures, and not at the other points. The points take a looser SCF tolerance than the default, which moved a test's energy by under 0.2 meV. Where the carrier leaves its orbital on the defect, the difference of the two curves is extended as a straight line. Levels have Kumagai and Oba's correction (Phys. Rev. B 89, 195205), and count from that method's own band edges. The ions beyond the cell are added, as a second vibration that a point charge displaces, to the relaxation energies, Huang–Rhys factors, light, barriers and cross-sections. Cross-sections follow Alkauskas, Yan and Van de Walle (Phys. Rev. B 90, 075202), on each method's anharmonic curves. All take HSE06's electron–phonon coupling with the bands within 26 meV of the edge, uncorrected for the cell's charge, and a point charge's Sommerfeld factor at HSE06's harmonic mean mass. That analysis is by our own code. There is no spin–orbit coupling, dispersion term, vibrational entropy or narrowing of the gap by vibrations.", "lab_check": {"result": "This kind missed most of the marks that were set before it was compared with measurements. Only its levels passed. The figures are HSE06's, mostly for Si, Ge and GaN, and no gate oxide or silicon nitride was checked.", "levels": "Passed in HSE06 and DD-r²SCAN, and missed in the other two. 55 of 57 were found, and missed by 0.13 eV on average (10% of the gap), and by up to 0.67. DD-r²SCAN's missed by 0.13, HISS's by 0.18 and r²SCAN's by 0.28. Differences within a host missed by 0.14 eV, which is 90% of their mean size, though those over 0.2 eV had the right sign in 93% of pairs. The only three in oxides (Ga₂O₃ and ZnO) were all about 0.4 eV too shallow (34 to 71% of their depth). HSE06's gaps of GaN and AlN are 8% too narrow, and the other hybrids' 5 to 16% too wide. Oxides' gaps may be further off.", "relaxation_energies": "Missed. 20 were too large by 0.17 eV on average (53% of the measured mean), as an offset and not a factor, and the other hybrids' were larger still. In GaN about 0.07 eV of that comes from how the measured ones are defined. Changes within a host were good to 28%, and those over 0.1 eV had the right sign in 96% of pairs. Ten phonon energies were 37% too low, largely as they leave out the ions beyond the cell.", "light": "Missed. All 16 energies were too low, by 0.45 eV on average (17%; DD-r²SCAN's missed by 12% and HISS's by 11%) and by up to 1.3 in ZnO, though changes over 0.2 eV within a host all had the right sign. Ten widths in GaN were within 11% on average, but their order was unreliable.", "cross_sections": "Missed badly. 30 of 44 got a value. The 16 that release under three times their relaxation energy were off by a median factor of 10, and by up to 10⁵. The other 14 were off by a median factor of about 6,000, and by up to 10¹⁰ or more, nearly all too low, as were all 7 at attractive centres.", "barriers": "Missed. The cross-sections' own had a value for only 11, which missed by 0.02 eV on average, or as much as their size. Of the 16 classical barriers on the curves, 8 were under 0.1 eV, and the rest were 0.12 to 2.3 eV. So a high barrier or a small cross-section here doesn't show that the real capture is slow."}, "known_error": "A random sample, of 69 levels of 25 defects, was repeated in HSE06 in a cell about twice as large, at one k-point. In gaps over 2 eV the levels moved by 0.3% of the gap on average, the relaxation energies by 1.5% of their mean and the barriers by 5% of theirs. In narrower gaps those were 1.3%, 7% and 27%, the last mostly in a few cases. Cross-sections typically moved under twofold, but at worst by over 10⁵ (in Ge). By the later, fuller set of those repeats, about one in nine distances between the minima, and one in seven Huang–Rhys factors, moved by 10% or more. Searching 26 crossings in all coordinates changed their barriers by about 20% of their mean, and lowered 5 by over 0.1 eV. In a small cell, VASP's HSE06 repeated 172 sums of the two relaxation energies to 0.3% of their mean in the wider gaps, and to 0.5% in the narrower. In one more it ended in another electronic state, and was 55% higher. A barrier that rests on an extended curve is rough. Searching 61 defects again, with three times the random moves, found a lower state at 7 of their 183 stable charges (4%).", "definitions": "Q is the mass-weighted distance along the straight line from the higher charge's minimum (x = 0) to the lower's (x = 1). A charge's relaxation energy is its energy at the other's structure above its own minimum. Its phonon energy is from the cell's curvature along Q about that minimum, and its Huang–Rhys factor counts the phonons in its relaxation. A barrier on the curves is the least classical energy at which the two states meet, with the carrier at its band's edge. Tunnelling or a crossing off the line can make a real activation energy far lower, and a repulsive centre's field adds to it. Marcus's is (released − λ)²/4λ, for the mean relaxation energy λ, where the two are within twofold. A capture is inverted if it releases more than the final charge's relaxation energy. Light's energies are vertical ones, between the level and that band's edge. They're given where they lie in the gap and both charges keep the carrier on the defect, and don't show that it glows. A width is at half height, for a Gaussian. It takes one vibration along the line for all those in the cell, and so is narrower than they would give wherever soft and stiff ones both take part. A cross-section is for direct capture by many phonons alone, into one final structure, and is the coefficient over √(3kT/m), with the density-of-states mass. It leaves out capture through excited or hydrogen-like states, other vibrations, Auger capture and light, so a real one can be far larger. The carrier is taken to be in its band, though many oxides trap holes by themselves. A host's atom between the sites, with an empty site beside it, has sometimes just swung aside by about 1 Å, with its bonds whole. A small v is a vacancy.", "notes_with_values_in_HSE06_unless_they_name_another_method": ["In this host HSE06 traps a hole with no defect, about 0.12 eV from its band's edge. So a defect binds one only by as much as its level is deeper than that.", "Some of these results are doubtful; see the notes after them."], "band_gap_eV": {"HSE06": 2.6, "DD-r²SCAN": 3.52, "HISS": 3.55, "r²SCAN": 1.67}, "level_above_valence_band_eV": {"HSE06": 1.65, "DD-r²SCAN": 1.96, "HISS": 2.03, "r²SCAN": 0.79}, "distance_between_the_minima_u½Å": {"HSE06": 4.83, "DD-r²SCAN": 4.49, "HISS": 4.56, "r²SCAN": 5.0}, "longest_move_of_an_atom_Å": {"HSE06": 1.69, "DD-r²SCAN": 1.72, "HISS": 1.71, "r²SCAN": 1.7}, "part_of_each_relaxation_energy_from_ions_beyond_the_cell_eV": 0.22, "states": [{"charge": 2, "net_spin_μB": 1, "structure_in_HSE06": "One H lies between the sites, with 1 O at 0.97 Å. A 4-fold site of O is empty, 1.81 Å from the H. Of the host's other atoms, these have drawn apart: In–O from 2.23 to 2.96 Å.", "relaxation_is_a_rough_one_from_an_extended_curve_in": "HSE06, DD-r²SCAN and r²SCAN", "relaxation_energy_eV": {"HSE06": 2.58, "DD-r²SCAN": 2.37, "HISS": 2.56, "r²SCAN": 2.58}, "phonon_energy_meV": {"HSE06": 86, "DD-r²SCAN": 98, "HISS": 98, "r²SCAN": 78}, "Huang_Rhys_factor": {"HSE06": 30.0, "DD-r²SCAN": 25.0, "HISS": 27.0, "r²SCAN": 33.0}}, {"charge": 1, "net_spin_μB": 0, "structure_in_HSE06": "One H lies on a 4-fold site of O, with 3 In at 2.06 to 2.45 Å.", "relaxation_is_a_rough_one_from_an_extended_curve_in": "HSE06, DD-r²SCAN, HISS and r²SCAN", "relaxation_energy_eV": {"HSE06": 1.45, "DD-r²SCAN": 1.81, "HISS": 1.65, "r²SCAN": 1.36}, "phonon_energy_meV": {"HSE06": 51, "DD-r²SCAN": 55, "HISS": 55, "r²SCAN": 49}, "Huang_Rhys_factor": {"HSE06": 27.0, "DD-r²SCAN": 32.0, "HISS": 29.0, "r²SCAN": 26.0}}], "electron_capture": {"reaction": "v_O–H_i(+2) + e⁻ → v_O–H_i(+1)", "centre": "attractive", "energy_released_eV": {"HSE06": 0.95, "DD-r²SCAN": 1.56, "HISS": 1.51, "r²SCAN": 0.87}, "barrier_rests_on_an_extended_curve_in": "HSE06, DD-r²SCAN, HISS and r²SCAN", "barrier_on_the_curves_eV": {"HSE06": "0.2 to 0.9, by where the extension begins", "DD-r²SCAN": "0.1 to 0.5, by where the extension begins", "HISS": "0.0 to 0.2, by where the extension begins", "r²SCAN": "0.2 to 0.9, by where the extension begins"}, "Marcus's_barrier_eV": {"HSE06": 0.14, "DD-r²SCAN": 0.03, "HISS": 0.04, "r²SCAN": 0.15}, "no_cross_section": "No usable electron–phonon coupling was obtained."}, "hole_capture": {"reaction": "v_O–H_i(+1) + h⁺ → v_O–H_i(+2)", "centre": "repulsive", "energy_released_eV": {"HSE06": 1.65, "DD-r²SCAN": 1.96, "HISS": 2.03, "r²SCAN": 0.79}, "barrier_rests_on_an_extended_curve_in": "r²SCAN", "barrier_on_the_curves_eV": {"HSE06": 0.34, "DD-r²SCAN": 0.1, "HISS": 0.19, "r²SCAN": 0.78}, "Marcus's_barrier_eV": {"HSE06": 0.02, "DD-r²SCAN": 0.0, "HISS": 0.0, "r²SCAN": 0.18}, "no_cross_section": "No usable electron–phonon coupling was obtained."}, "agreement_between_methods": {"the_level_lies": {"in the gap's upper half": "HSE06, DD-r²SCAN and HISS", "in the gap's lower half": "r²SCAN"}, "the_electron's_capture_is": {"not inverted": "HSE06, DD-r²SCAN, HISS and r²SCAN"}, "the_hole's_capture_is": {"not inverted": "HSE06, DD-r²SCAN, HISS and r²SCAN"}, "range_of_λ_among_the_hybrids_as_percent_of_its_mean": 4}, "atoms_in_HSE06": {"orbital_that_takes_the_carrier": "By Löwdin's projections at x = 0.5 and one k-point, which can make like atoms differ, it has 32% on O1 (mostly p), 21% on H1 (mostly s) and 5% on In2 (mostly p), and 4% on the half of the atoms that is furthest from the defect.", "bonds_and_near_distances_that_change_most_Å_from_+2_to_+1": ["O1–H1 0.967 → 2.779", "In7–O1 2.964 → 2.260", "In1–H1 2.535 → 2.062", "In2–In1 4.169 → 3.913", "In5–O1 2.382 → 2.192", "In6–O1 2.409 → 2.221", "In4–In1 4.224 → 4.036", "In4–In2 3.641 → 3.523", "O5–In1 2.107 → 2.190"], "shortest_distances_between_a_vacancy's_neighbours_Å": ["In–In 3.52 → 3.46 (3.36 in the perfect crystal)", "In–In 3.53 → 3.49 (3.37 in the perfect crystal)", "In–In 3.64 → 3.52 (3.36 in the perfect crystal)", "In–In 3.63 → 3.58 (3.37 in the perfect crystal)", "In–In 4.17 → 3.91 (3.84 in the perfect crystal)", "In–In 4.22 → 4.04 (3.86 in the perfect crystal)"], "columns": "atom | place at x = 0, in Å from the defect's middle | move to x = 1, in Å | moments at x = 0 and 1, in μB | Bader charges likewise", "nearest_atoms": ["H1 | -0.61 -0.39 0.54 | 1.21 0.80 -0.88 | 0.03 0.00 | 0.54 -0.53", "O1 | -1.18 0.21 1.04 | -0.42 0.18 0.33 | 0.03 0.00 | -1.29 -1.31", "In1 | -0.52 2.14 0.44 | 0.01 -0.19 0.02 | 0.09 0.00 | 1.83 1.88", "In2 | 2.17 -1.05 0.46 | -0.09 0.07 0.00 | 0.09 0.00 | 1.81 1.91", "In3 | 2.13 1.63 -1.83 | -0.02 0.01 0.02 | 0.07 0.00 | 1.86 1.93", "O2 | 0.71 -1.92 1.82 | -0.02 0.01 0.01 | 0.02 0.00 | -1.31 -1.31", "O3 | -1.70 -1.92 -0.98 | 0.01 0.01 -0.01 | 0.01 0.00 | -1.31 -1.31", "In4 | -0.24 -1.09 -2.27 | 0.02 0.03 0.05 | 0.07 0.00 | 1.85 1.92", "In5 | -3.12 -1.02 0.41 | 0.06 0.07 0.02 | 0.01 0.00 | 1.97 1.98", "In6 | -0.79 -1.04 3.06 | -0.06 0.09 -0.08 | 0.01 0.00 | 1.97 1.97", "O4 | 1.02 0.43 -3.17 | 0.01 0.01 -0.01 | 0.03 0.00 | -1.30 -1.30", "O5 | 0.70 3.03 -1.02 | 0.00 0.01 0.03 | 0.03 0.00 | -1.30 -1.30", "O6 | 1.04 -2.24 -0.93 | 0.01 -0.04 -0.01 | 0.03 0.00 | -1.30 -1.30", "O7 | -2.06 -2.32 1.79 | -0.01 -0.04 -0.01 | 0.01 0.00 | -1.30 -1.31", "In7 | -3.15 1.65 2.71 | 0.11 -0.06 -0.09 | 0.01 0.00 | 1.94 1.97"]}, "curves_in_HSE06": {"columns": "x | Q in u½Å | the cell's energy in eV above its own minimum, of v_O–H_i(+2) | of v_O–H_i(+1). Brackets mark a point that the curve leaves out, as one charge's electrons are changing their state there or before it, and a dash one that wasn't obtained.", "points": ["-0.39 | -1.90 | (1.293) | (2.203)", "-0.22 | -1.05 | 1.203 | (2.089)", "-0.13 | -0.62 | 0.565 | (1.435)", "-0.07 | -0.34 | 0.183 | (1.038)", "0.00 | 0.00 | 0.000 | (0.834)", "0.10 | 0.48 | 0.315 | (1.101)", "0.20 | 0.97 | 0.943 | (1.642)", "0.30 | 1.45 | 1.414 | 1.947", "0.40 | 1.93 | 1.627 | 1.838", "0.50 | 2.42 | 1.724 | 1.455", "0.60 | 2.90 | 1.798 | 0.995", "0.70 | 3.38 | 1.877 | 0.581", "0.80 | 3.87 | 1.957 | 0.265", "0.90 | 4.35 | (2.024) | 0.068", "1.00 | 4.83 | (2.038) | 0.000", "1.14 | 5.53 | (2.187) | 0.156", "1.28 | 6.18 | (2.654) | 0.635", "1.40 | 6.77 | (3.465) | 1.459", "1.51 | 7.30 | (4.578) | 2.694"]}, "repeats": {"HSE06_in_80_sites_at_one_k_point": {"note": "A relaxation energy is a rough one, from an extended curve.", "level_above_valence_band_eV": 1.72, "distance_u½Å": 4.86, "relaxation_energies_eV": [2.68, 1.4], "barriers_eV": {"electron": "0.2 to 0.8, by where the extension begins"}}, "HSE06_in_320_sites_at_one_k_point": {"note": "A relaxation energy is a rough one, from an extended curve.", "level_above_valence_band_eV": 1.74, "distance_u½Å": 5.97, "relaxation_energies_eV": [2.68, 2.83], "barriers_eV": {"electron": "1.1 to 1.6, by where the extension begins"}}}, "host_crystal": {"primitive_cell_Å": ["5.0785 5.0785 5.0785", "5.0785 -5.0785 -5.0785", "-5.0785 5.0785 -5.0785"], "supercell_matrix": [[-1, 1, 0], [-1, -1, -2], [-1, -2, -1]], "nearest_image_Å": 14.4, "means_over_directions_in_r²SCAN": {"optical_permittivity": 4.31, "static_permittivity": 10.5, "mean_longitudinal_optical_phonon_meV": 70}, "masses_of_one_band_and_valley_in_HSE06": {"electron": {"density_of_states": 0.22, "harmonic_mean": 0.22}, "hole": {"density_of_states": 5.0, "harmonic_mean": 4.4}}}, "notes_on_the_results": {"notes_with_values_in_HSE06_unless_they_name_another_method": ["This v_O–H_i(+2) lies 0.13 eV above the lowest that was found at that charge, and so is metastable. The level between the two charges' lowest states is at 1.78 eV from the valence band's edge.", "v_O–H_i(+2) is never the lowest charge (a negative U), by at least 0.24 eV: +3 and +1 are equal at 2.02 eV from the valence band's edge.", "In the search for starts this pair at +2 lay above its separated parts at every Fermi level, so there it isn't bound, and would last only while they can't move.", "In HSE06, DD-r²SCAN, HISS and r²SCAN a curve has a hump between the minima, so the straight line is a poor path, and its barriers, phonon energies and cross-sections may be far off.", "In r²SCAN the curves leave out one or more points at or between the minima, from where the energy or slope breaks from their trend, so barriers beyond that are less sure."]}, "run_times": ["HSE06 relaxation and search for lower electronic states in our DFT code, 4 runs (160 atoms): 20 to 52 s each on one H200.", "HSE06 in our DFT code: both charges' relaxations, the points of both curves, and the searches for lower electronic states, 3 runs (80 to 320 atoms): 144 to 849 s each on one H200.", "HSE06 relaxation of the perfect supercell, and band edges in the primitive cell, in our DFT code, 2 runs (80 to 160 atoms): 11 to 18 s each on one H200.", "HSE06 electron–phonon couplings with the band edges in our DFT code (160 atoms): 152 s on one H200.", "DD-r²SCAN in our DFT code: both charges' relaxations, the points of both curves, and the searches for lower electronic states (160 atoms): 369 s on one H200.", "DD-r²SCAN relaxation of the perfect supercell, and band edges in the primitive cell, in our DFT code (160 atoms): 17 s on one H100.", "HISS in our DFT code: both charges' relaxations, the points of both curves, and the searches for lower electronic states (160 atoms): 332 s on one H200.", "HISS relaxation of the perfect supercell, and band edges in the primitive cell, in our DFT code (160 atoms): 38 s on one H200.", "r²SCAN in our DFT code: both charges' relaxations, the points of both curves, and the searches for lower electronic states (160 atoms): 1,000 s on 32 vCPUs (AMD EPYC).", "r²SCAN relaxation of the perfect supercell, and band edges in the primitive cell, in our DFT code (160 atoms): 28 s on 32 vCPUs (AMD EPYC).", "HSE06 relaxation of the perfect supercell, and band edges in the primitive cell, in our DFT code (320 atoms): 21 s on one H100."]}